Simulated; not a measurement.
{"formula": "ZnMn2Cl6", "space_group": "C2/c", "property": "band gap", "method": {"name": "HSE06, without phonons or spin–orbit coupling", "program": "dft"}, "notes": ["Whether the gap is direct is judged in the zone of the magnetic cell, which is twice as large as the crystal's primitive cell and folds its bands.", "Excitations within a partly filled d shell can absorb light far below this gap.", "The remaining notes are on the crystal's structure and ground state.", "r²SCAN+U+rVV10 can choose the wrong magnetic order, or give one to a crystal that really has none."], "caution": "The crystal's structure or ground state is in some doubt; see the notes after the results.", "structure": {"cell": {"a": 11.613, "b": 15.383, "c": 5.22, "beta": 118.17}, "sites": [["Zn", "4e", 0, 0.1679, 0.25], ["Mn", "8f", 0.1418, 0.4022, 0.159], ["Cl", "8f", 0.1274, 0.0788, 0.6261], ["Cl", "8f", 0.1285, 0.2467, 0.1199], ["Cl", "8f", 0.114, 0.422, 0.621]], "relaxed_in": "r²SCAN+U+rVV10 (U = 1.7 eV on Mn)", "starting_structure": "a calculated one from the Alexandria database"}, "values": {"band_gap_eV": 4.93, "gap_type": "indirect", "least_direct_gap_eV": 4.99, "sizes_of_the_largest_moments_within_atomic_spheres_μB": {"Mn": 4.4}}, "ground_state": {"method": "r²SCAN+U+rVV10", "program": "dft", "energy_above_hull_meV_per_atom": 48, "band_gap_eV": 4.08, "magnetic_order": "antiferromagnetic"}, "notes_on_the_results": {"notes": ["The remaining notes are on the crystal's structure and ground state.", "The crystal's relaxation moved far from the starting structure."], "on_the_method": {"known_error": "We have no test on such salts of divalent manganese, and in our tests on ten ionic halides without moments, to which it gave 4 to 6 eV, HSE06 was 1.1 to 2.6 eV narrower than the measured band gap."}}, "run_times": {"this_property": ["HSE06 single point with band energies (36 atoms, 9 k-points, bands at 5 k-points, spin-polarised): 1.9 min on 32 vCPUs (Intel Xeon)."]}}